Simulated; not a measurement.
{"formula": "Fr2SeCl4", "space_group": "I4/mmm", "property": "refractive index and optical absorption", "method": {"name": "r²SCAN+rVV10 by independent particles, moved to HSE06's gap, without excitons, local fields, phonons or spin–orbit coupling", "program": "dft", "known_error": "In our tests on 54 crystals with direct gaps over 1.2 eV, it missed the refractive index measured below the gap by 3% on average, while Abbe numbers were about a quarter too high, and absorption near the edge was often only half the measured."}, "notes": ["Local fields, which are strong in a molecule or a molecular ion, would lower the index most along its bonds, and can halve the birefringence.", "The onsets share the error of HSE06's gap. In our tests on 150 semiconductors to which it gave 1 to 4 eV, HSE06 missed the measured gap by 0.3 eV on average, and was up to about 1 eV too narrow in ionic ones.", "Coordinates of k are in the reciprocal axes of the conventional cell.", "The remaining notes are on the crystal's structure and ground state.", "Nearly all the compounds of Fr from which the hull is built are copies of like elements' compounds, so a missing competing phase is likelier than usual.", "The gap of a halide in r²SCAN+rVV10 is typically 25 to 35% too narrow, by our tests."], "values": {"refractive_index_at_long_wavelengths": 1.81, "electronic_permittivity": 3.28, "refractive_index_at_589_nm": 1.87, "refractive_index_at_589_nm_by_polarisation": {"across c": 1.98, "along c": 1.62}, "birefringence_at_long_wavelengths": 0.305, "birefringence_at_589_nm": 0.358, "abbe_number": 20, "onset_of_direct_absorption_at_1_per_μm_eV": 4.76, "onset_above_band_gap_eV": 1.29, "onset_of_direct_absorption_at_10_per_μm_eV": 4.79, "direct_absorption_at_589_nm_per_μm": 0, "efficiency_of_an_ideal_solar_cell_0.5_μm_thick_by_direct_absorption_percent": 0.3}, "structure": {"cell": {"a": 7.452, "c": 9.648}, "sites": [["Fr", "4d", 0, 0.5, 0.25], ["Se", "2a", 0, 0, 0], ["Cl", "8h", 0.234, 0.234, 0]], "relaxed_in": "r²SCAN+rVV10", "starting_structure": "a guess, made by putting other elements into another crystal's structure, with its cell estimated from like compounds, by learned potentials and a fit to DFT's volumes"}, "ground_state": {"method": "r²SCAN+rVV10", "program": "dft", "energy_above_hull_meV_per_atom": 61, "magnetic_order": "none"}, "notes_on_the_results": {"notes": ["Every transition is moved up by 0.91 eV, which makes the least direct gap 3.50 eV, as in HSE06. The band gap in HSE06 is 3.47 eV, and without phonons nothing is absorbed between the two.", "The transition across r²SCAN+rVV10's least direct gap, at a point near k = (0.51, 0, 0), is weak: its Kane energy 2|p|²/m is 0.02 eV, as a mean over polarisations (0.00 across c and 0.05 along c). The first transition at that point whose mean Kane energy is 1 eV or more lies 1.30 eV higher.", "Direct absorption that is under 1 per μm, but can still matter in a thick piece, begins at the least direct gap of 3.50 eV.", "Some polarisation reaches 1 per μm at 4.76 eV, and at 5.53 eV all of them do, a spread of 0.77 eV. By axis, it is first reached at 4.76 eV across c and 5.53 eV along c.", "Up to 11 eV, the mean ε₂, smoothed by 0.1 eV, has peaks of 6.9 at 5.1 eV, 5.6 at 5.9 eV and 0.51 at 7.1 eV."]}, "run_times": {"this_property": ["HSE06 single point with band energies (7 atoms, 45 k-points, bands at 5 k-points): 17 s on 16 vCPUs (Intel Xeon).", "r²SCAN+rVV10 single point with independent-particle optics, 2 runs (7 atoms, 75 k-points): 32 s (1 k-point for the optics, 19 empty bands) and 2.7 min (46 empty bands, k·p interpolation between the k-points) on 4 vCPUs (Intel Xeon).", "Together these used 18 vCPU-minutes."]}}